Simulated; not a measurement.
{"formula": "Nb4GeC2Sb", "space_group": "P-6m2", "property": "relaxed structure and formation energy", "method": {"name": "r²SCAN", "program": "dft", "known_error": "On alloys and other crystals with few anions or none in our tests, it missed measured formation enthalpies by 0.05 eV per atom and volumes by 1.5% on average. Its competing phases and elements may have used any of our builds. Put on one zero, their energies agreed within 0.13 meV per atom in nine of ten, but about one magnetic run in fifty ended in another state."}, "notes": ["A learned potential took the relaxation's first steps, and DFT finished it. No distortion of lower symmetry was looked for, except any that an order of spins or orbitals brings, so the crystal may be unstable against one.", "The values with spin–orbit coupling rest on a further run, with no atom moved. All the others leave it out.", "The hull is built from a list of measured and predicted phases of these elements, in the same method. Most of those were relaxed by a learned potential and then loosely by DFT, which in a few left the potential's cell as it was.", "In our tests the cohesive energies of 22 transition metals missed by 0.4 eV per atom on average, and a compound carries its elements' errors in proportion.", "The states at the Fermi level are averaged over about 0.1 eV.", "A label such as Nb1 counts that element's sites, in the structure's order.", "Our list of phases has no other structure of this formula, so none was compared."], "values": {"formation_energy_eV_per_atom": -0.528, "energy_above_hull_meV_per_atom": 63, "cohesive_energy_eV_per_atom": 6.45, "band_gap_eV": 0.0, "states_at_fermi_level_per_eV_per_atom": 0.56, "unenhanced_sommerfeld_coefficient_mJ_per_K2_per_mol_of_atoms": 1.32, "density_g_per_cm3": 8.09, "volume_Å3_per_atom": 15.15, "magnetic_order": "none", "formation_energy_with_spin_orbit_eV_per_atom": -0.529, "band_gap_with_spin_orbit_eV": 0.0, "states_at_fermi_level_with_spin_orbit_per_eV_per_atom": 0.55, "dimensions_of_bonding": 3, "is_polar": false, "nearest_neighbours_Å": {"Nb–C": 2.21, "Nb–Ge": 2.72, "Nb–Sb": 2.9}, "neighbours": {"Nb1": "3 C at 2.21 Å, 3 Sb at 2.90 Å and 9 Nb (3 at 2.96 and 6 at 3.32 Å)", "Nb2": "3 C at 2.23 Å, 3 Ge at 2.72 Å and 9 Nb (3 at 2.96 and 6 at 3.32 Å)", "Ge": "6 Nb at 2.72 Å [trigonal prism]", "C": "6 Nb (3 at 2.21 and 3 at 2.23 Å) [CNb₆ octahedron, angles 83 to 97°]", "Sb": "6 Nb at 2.90 Å and 6 Sb at 3.32 Å"}, "shortest_distances_of_other_pairs_Å": {"Ge–Ge": 3.32}, "lowest_mixture_of_other_formulas": [{"formula": "Nb6C5", "space_group": "P3_112", "share_of_atoms": 0.478, "formation_energy_eV_per_atom": -0.702, "structure_is_by_analogy": true}, {"formula": "Nb5Ge3C", "space_group": "P6_3/mcm", "share_of_atoms": 0.293, "formation_energy_eV_per_atom": -0.606, "structure_is_from": "OQMD"}, {"formula": "NbSb2", "space_group": "C2/m", "share_of_atoms": 0.147, "formation_energy_eV_per_atom": -0.319, "structure_is_from": "the Materials Project"}, {"formula": "NbGeSb", "space_group": "P4/nmm", "share_of_atoms": 0.082, "formation_energy_eV_per_atom": -0.371, "structure_is_from": "the Materials Project"}], "energy_above_that_mixture_meV_per_atom": 63}, "structure": {"cell": {"a": 3.318, "c": 12.705}, "sites": [["Nb", "2g", 0, 0, 0.3289], ["Nb", "2h", "1/3", "2/3", 0.1514], ["Ge", "1a", 0, 0, 0], ["C", "2i", "2/3", "1/3", 0.2415], ["Sb", "1d", "1/3", "2/3", 0.5]], "relaxed_in": "r²SCAN", "before_relaxation": {"source": "a calculated one from the Open Quantum Materials Database", "space_group": "P-6m2", "cell": {"a": 3.303, "c": 12.985}, "sites": [["Nb", "2g", 0, 0, 0.3293], ["Nb", "2h", "1/3", "2/3", 0.1524], ["Ge", "1a", 0, 0, 0], ["C", "2i", "2/3", "1/3", 0.2418], ["Sb", "1d", "1/3", "2/3", 0.5]]}}, "notes_on_the_results": {"notes": ["Through its 3 C, each Nb shares edges with 3 Nb, and corners with 9 Nb (Nb–C–Nb 96 to 179°). That count leaves out Ge and Sb.", "The formation energy is relative to bcc Nb, diamond Ge, graphite and rhombohedral Sb.", "No lower state came from starting with parallel or opposed spins."]}, "run_times": {"relaxation_and_ground_state": ["The learned potential PET-MAD, first guess at the structure, which DFT may not use (8 atoms): 15 s on 4 vCPUs (AMD EPYC).", "r²SCAN single point, 10 runs: from 9 s (8 atoms, 363 k-points, light settings) to 43 s (16 atoms, 242 k-points, spin-polarised, light settings) on 4 vCPUs (AMD EPYC), summing to 2.8 min.", "r²SCAN single point, 2 runs (16 atoms, 288 k-points, spin-polarised, light settings): 19 to 23 s each on 16 vCPUs (AMD EPYC).", "r²SCAN relaxation (8 atoms, 363 k-points, 5 steps): 20 s on 4 vCPUs (AMD EPYC).", "r²SCAN relaxation (8 atoms, 900 k-points, 4 steps): 10 s on 16 vCPUs (AMD EPYC).", "r²SCAN single point with band energies (8 atoms, 432 k-points, bands at 184 k-points): 32 s on 4 vCPUs (AMD EPYC).", "r²SCAN single point with density of states (8 atoms, 243 k-points, 1,944-point k-mesh for the density of states): 21 s on 4 vCPUs (AMD EPYC).", "r²SCAN+SOC single point with density of states (8 atoms, 243 k-points, 1,944-point k-mesh for the density of states): 21 s on 16 vCPUs (AMD EPYC).", "Together these used 36 vCPU-minutes."]}}